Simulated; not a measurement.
{"formula": "ZnIrF6", "space_group": "R-3", "property": "relaxed structure and formation energy", "method": {"name": "r²SCAN", "program": "Our DFT code, and our DFT code for spin–orbit coupling, in r²SCAN's locally collinear form", "known_error": "On oxides and halides in our tests, it missed measured formation enthalpies by 0.07 eV per atom and volumes by 1% on average. Its competing phases and elements may have used any of our builds. Put on one zero, their energies agreed within 0.13 meV per atom in nine of ten, but about one magnetic run in fifty ended in another state."}, "notes": ["A learned potential took the relaxation's first steps, and DFT finished it. No distortion of lower symmetry was looked for, except any that an order of spins or orbitals brings, so the crystal may be unstable against one.", "The values with spin–orbit coupling rest on a further run, with no atom moved and the spins started along c. All the others leave it out. In our tests on six compounds, our DFT code and VASP differed by 0.01 eV per atom on average in the coupling's effect on the formation energy.", "The hull is built from a list of measured and predicted phases of these elements, in the same method. Most of those were relaxed by a learned potential and then loosely by DFT, which in a few left the potential's cell as it was.", "In our tests the cohesive energies of 22 transition metals missed by 0.4 eV per atom on average, and a compound carries its elements' errors in proportion.", "The formation energy is relative to hcp Zn, fcc Ir and F₂ molecules.", "Our list of phases has no other structure of this formula, so none was compared.", "The magnetic orders were compared without spin–orbit coupling, which is strong on Ir, and can change which is lowest.", "r²SCAN can choose the wrong magnetic order, or give one to a crystal that really has none."], "caution": "Some of these results are doubtful; see the notes after them.", "values": {"formation_energy_eV_per_atom": -2.013, "energy_above_hull_meV_per_atom": 0, "cohesive_energy_eV_per_atom": 3.75, "band_gap_eV": 0.48, "gap_is_direct": true, "least_direct_gap_eV": 0.48, "density_g_per_cm3": 6.21, "volume_Å3_per_atom": 12.42, "magnetic_order": "ferromagnetic", "kind_of_order_is_decided_in_this_method": false, "net_moment_μB_per_formula_unit": 1.0, "formation_energy_with_spin_orbit_eV_per_atom": -2.056, "band_gap_with_spin_orbit_eV": 0.67, "dimensions_of_bonding": 3, "is_polar": false, "nearest_neighbours_Å": {"Ir–F": 1.95, "Zn–F": 2.02}, "neighbours": {"Zn": "6 F at 2.02 Å [ZnF₆ octahedron]", "Ir": "6 F at 1.95 Å [IrF₆ octahedron]", "F": "1 Ir at 1.95 Å and 1 Zn at 2.02 Å (Ir–F–Zn 137°)"}, "shortest_distances_of_other_pairs_Å": {"Zn–Ir": 3.69}, "lowest_mixture_of_other_formulas": [{"formula": "ZnF2", "space_group": "P4_2/mnm", "share_of_atoms": 0.375, "formation_energy_eV_per_atom": -2.591, "structure_is_from": "the Materials Project"}, {"formula": "IrF3", "space_group": "R-3c", "share_of_atoms": 0.333, "formation_energy_eV_per_atom": -1.534, "structure_is_from": "the Materials Project"}, {"formula": "IrF6", "space_group": "Pnma", "share_of_atoms": 0.292, "formation_energy_eV_per_atom": -1.634, "structure_is_from": "the Materials Project"}], "energy_above_that_mixture_meV_per_atom": -54}, "structure": {"cell": {"a": 4.993, "c": 13.801}, "sites": [["Zn", "3a", 0, 0, 0], ["Ir", "3b", 0, 0, 0.5], ["F", "18f", 0.0097, 0.3592, 0.2491]], "relaxed_in": "r²SCAN", "before_relaxation": {"source": "a calculated one, made by putting other elements into a structure from the Materials Project or the Crystallography Open Database and relaxing it with the learned potential PET-OMat", "space_group": "R-3", "cell": {"a": 5.159, "c": 13.941}, "sites": [["Zn", "3a", 0, 0, 0], ["Ir", "3b", 0, 0, 0.5], ["F", "18f", 0.0104, 0.3699, 0.2487]]}}, "notes_on_the_results": {"notes": ["Another state ties with parallel spins, which are shown by convention.", "The lowest orders that were compared lie within 1 meV per magnetic atom of each other, so in this method the crystal would order only below about 10 K, if at all, unless other pairs of spins couple more strongly.", "Through its 6 F, Zn shares corners with 6 Ir. Through its 6 F, Ir shares corners with 6 Zn.", "The relaxed crystal is itself among the listed phases, one built by analogy with a form of ZnRhF₆.", "The magnetic order is undecided, since the lowest states are too close to rank with confidence.", "The band gap is direct, at Γ. Both edges of the gap belong to the minority spin. The valence bands are as high at a point near k = (0.24, −0.17, 0.62), to within 0.01 eV. Here k is in the reciprocal axes of the conventional cell.", "Without a U, the gap in r²SCAN of a compound with moments on an open d shell can be several times too narrow.", "Spin–orbit coupling takes its largest spin moment from 0.52 to 0.05 μB.", "The two runs' gaps are 0.69 eV with the coupling and 0.50 eV without it, and the gap that is given adds that change to the ground state's own.", "With spin–orbit coupling, Ir's spin density can point many ways within each atom, and r²SCAN has no unique form for that. The run with it takes the locally collinear form, which follows the spin's direction at each point. The gap and Ir's spin can depend strongly on that choice, and on the code. The projected form, which is our DFT code's default and takes only the spin along one axis, tends to give narrower gaps, and the multicollinear form wider ones. None is known to be the most accurate. We haven't tested this form's energies or densities of states against another code."]}, "run_times": {"relaxation_and_ground_state": ["Our DFT code, r²SCAN single point, 7 runs: from 5 s (8 atoms, 5×5×5 k-mesh, light settings) to 17 s (8 atoms, 432 k-points, spin-polarised) on 4 vCPUs (AMD EPYC), summing to 68 s.", "Our DFT code, r²SCAN single point, 3 runs (16 atoms, spin-polarised): from 7 s (64 k-points, light settings) to 18 s (256 k-points) on 16 vCPUs (AMD EPYC), summing to 33 s.", "Our DFT code, r²SCAN relaxation (8 atoms, 6×6×6 k-mesh, spin-polarised, 5 steps): 8 s on 16 vCPUs (AMD EPYC).", "Our DFT code, r²SCAN single point with band energies, 2 runs (8 atoms, 8×8×8 k-mesh, spin-polarised): 6 s (bands at 33 k-points) and 12 s (bands at 246 k-points) on 16 vCPUs (AMD EPYC).", "Our DFT code, r²SCAN single point with band energies (8 atoms, 5×5×5 k-mesh, bands at 13 k-points, spin-polarised): 18 s on 4 vCPUs (Intel Xeon).", "Our DFT code, r²SCAN+SOC single point with band energies (8 atoms, 5×5×5 k-mesh, bands at 13 k-points, with a search for the band edges over many further k-points): 90 s on 4 vCPUs (Intel Xeon).", "Together these used 27 vCPU-minutes."]}}